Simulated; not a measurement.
{"formula": "FeBr3", "space_group": "P1", "property": "relaxed structure and formation energy", "method": {"name": "r²SCAN+U+rVV10 (U = 2.5 eV on Fe)", "program": "dft", "known_error": "On oxides and halides with a U in our tests, it missed measured formation enthalpies by 0.03 eV per atom and volumes by 2% on average. Its competing phases and elements may have used any of our builds. Put on one zero, their energies agreed within 0.13 meV per atom in nine of ten, but about one magnetic run in fifty ended in another state."}, "notes": ["The hull is built from a list of measured and predicted phases of these elements, in the same method. Most of those were relaxed by a learned potential and then loosely by DFT, which in a few left the potential's cell as it was.", "The energies of the metals with a U, and of O₂, F₂ and Cl₂, each have a shift that is fitted to measured formation enthalpies.", "A label such as Fe1 counts that element's sites, in the structure's order.", "The formation energy is relative to Fe's fitted energy and solid Br₂.", "Its gap is called direct or indirect in the zone of the magnetic cell, which is twice as large as the crystal's primitive cell and folds its bands.", "In our tests on five chlorides and bromides, the gap in r²SCAN with a U was up to 1.5 eV too narrow.", "r²SCAN+U+rVV10 can choose the wrong magnetic order, or give one to a crystal that really has none."], "caution": "Some of these results are doubtful; see the notes after them.", "structure": {"cell": {"a": 3.851, "b": 7.409, "c": 9.741, "alpha": 100.53, "beta": 101.71, "gamma": 104.62}, "sites": [["Fe", "1a", 0, 0, 0], ["Fe", "1a", 0.4744, 0.4041, 0.5431], ["Br", "1a", 0.2642, 0.0814, 0.4364], ["Br", "1a", 0.482, 0.5922, 0.3811], ["Br", "1a", 0.6506, 0.1977, 0.1061], ["Br", "1a", 1.0969, 0.4828, 0.7072], ["Br", "1a", 0.8912, 0.7111, 0.0615], ["Br", "1a", 0.8601, 0.9685, 0.7559]], "relaxed_in": "r²SCAN+U+rVV10 (U = 2.5 eV on Fe)", "before_relaxation": {"source": "a guess, made by putting other elements into another crystal's structure, and relaxing or resizing it with learned potentials", "space_group": "P1", "cell": {"a": 3.936, "b": 8.293, "c": 10.154, "alpha": 97.7, "beta": 93.47, "gamma": 102.56}, "sites": [["Fe", "1a", 0, 0, 0], ["Fe", "1a", 0.3153, 0.4027, 0.5645], ["Br", "1a", 0.1746, 0.1452, 0.4383], ["Br", "1a", 0.4007, 0.621, 0.4479], ["Br", "1a", 0.5913, 0.1731, 0.077], ["Br", "1a", 0.8501, 0.4275, 0.7145], ["Br", "1a", 0.9063, 0.7707, 0.1041], ["Br", "1a", 0.9393, 0.9456, 0.7732]]}}, "values": {"formation_energy_eV_per_atom": -0.573, "energy_above_hull_meV_per_atom": 85, "band_gap_eV": 1.8, "gap_is_direct": false, "least_direct_gap_eV": 1.93, "density_g_per_cm3": 3.85, "volume_Å3_per_atom": 31.9, "magnetic_order": "antiferromagnetic", "kind_of_order_is_decided_in_this_method": true, "net_moment_μB_per_formula_unit": 0.0, "dimensions_of_bonding": 1, "is_polar": true, "nearest_neighbours_Å": {"Fe–Br": 2.28}, "neighbours": {"Fe1 and Fe2": "4 Br at 2.28 to 2.46 Å [FeBr₄ tetrahedron, angles 103 to 114°]", "Br1, Br2, Br5 and Br6": "1 Fe at 2.28 to 2.29 Å", "Br3 and Br4": "2 Fe at 2.46 Å (103° apart)"}, "shortest_distances_of_other_pairs_Å": {"Fe–Fe": 3.85}, "lowest_mixture_of_other_formulas": [{"formula": "FeBr2", "space_group": "P-3m1", "share_of_atoms": 0.75, "formation_energy_eV_per_atom": -0.838, "structure_is_from": "the Materials Project"}, {"formula": "Br2", "share_of_atoms": 0.25}], "energy_above_that_mixture_meV_per_atom": 56}, "measured": ["Measured on FeBr3 (phase not stated): density 4.5 g/cm³ (298 K, hexagonal crystals).", "Measured on FeBr3 (hexagonal, R-3): density 4.5 g/cm³.", "Measured on FeBr3 (R-3): formation enthalpy -268.2 kJ/mol (298 K).", "Measured on FeBr3 (R-3): formation enthalpy -264 kJ/mol (at 298 K, by calorimetry).", "Measured on FeBr3 (R-3): formation enthalpy -64.1 kcal/mol (298 K)."], "notes_on_the_results": {"notes": ["DFT reaches this structure both by itself and after a learned potential has taken the relaxation's first steps. No distortion of lower symmetry was looked for, except any that an order of spins or orbitals brings, so the crystal may be unstable against one.", "The crystal's relaxation moved far from the starting structure.", "The crystal's structure is within 0.1 Å of space group Cm.", "Through its 4 Br, each Fe shares corners with 2 Fe (Fe–Br–Fe 103°).", "The strongest bonds, judged by their lengths, form chains, and the shortest contact between those is Br–Br at 3.81 Å.", "The crystal lies 85 meV per atom above another structure of this formula, one from the Materials Project in space group R-3. That structure has a formation energy of −0.658 eV per atom and 27.6 Å³ per atom, and is listed with 8 atoms in its primitive cell. On its own mesh of k-points, that structure's gap is 1.7 eV in r²SCAN+U+rVV10 (a full calculation may find another magnetic order, and a gap that differs by about 1 eV). The Materials Project or the COD lists a sample in that space group.", "Occupations of the d shells' natural orbitals, out of 1 for each spin, with U = 2.5 eV on Fe: Fe1, majority 1.00 × 5 and minority 0.30, 0.26, 0.24, 0.17, 0.10; Fe2, majority 1.00 × 5 and minority 0.30, 0.26, 0.24, 0.17, 0.10."]}, "run_times": {"relaxation_and_ground_state": ["The learned potential PET-OMat, first guess at the structure, which DFT may not use (8 atoms): 7 s on 4 vCPUs (AMD EPYC).", "r²SCAN+U+rVV10 single point, 11 runs (8 atoms): from 14 s (30 k-points, spin-polarised, light settings) to 37 s (36 k-points, spin-polarised) on 4 vCPUs (Intel Xeon), summing to 3.9 min.", "r²SCAN+U+rVV10 single point, 18 runs (spin-polarised, light settings): from 3 s to 31 s (both of those: 16 atoms, 15 k-points) on 16 vCPUs, summing to 3.5 min.", "r²SCAN+U+rVV10 relaxation, 7 runs (spin-polarised): from 8 s (8 atoms, 36 k-points, 2 steps) to 46 s (8 atoms, 20 k-points, 7 steps) on 16 vCPUs, summing to 2.9 min.", "r²SCAN+U+rVV10 single point with band energies, 3 runs (16 atoms, 80 k-points, spin-polarised): from 22 s (bands at 45 k-points) to 75 s (bands at 93 k-points) on 16 vCPUs, summing to 2.7 min.", "Together these used 2.7 vCPU-hours."]}}